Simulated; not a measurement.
{"formula": "Rb2LaZn3F12", "space_group": "R-3m", "property": "band gap", "method": {"name": "HSE06, without phonons or spin–orbit coupling", "program": "dft", "known_error": "In our tests HSE06 and r²SCAN disagreed on which magnets are half-metals, as on Co₂MnSi and Co₂FeSi, and we have no test of one spin's gap against measurement."}, "notes": ["HSE06 exaggerates a metal's splitting of the spins, and can make a half-metal of one that really has no such gap, or no moments.", "The calculation keeps the crystal's symmetry, so it could miss a gap that needs orbitals or charges to order, or atoms to pair.", "The remaining notes are on the crystal's structure and ground state.", "Without a U, r²SCAN can turn an insulating oxide or halide with moments into a metal.", "r²SCAN can give a metal moments that are too large, or that the real one lacks, and can choose the wrong order."], "caution": "The crystal's structure or ground state is in some doubt; see the notes after the results.", "values": {"band_gap_eV": 0.0, "gap_of_one_spin_eV": 7.63, "sizes_of_the_largest_moments_within_atomic_spheres_μB": {"Zn": 0.1}}, "structure": {"cell": {"a": 7.535, "c": 16.618}, "sites": [["Rb", "6c", 0, 0, 0.3921], ["La", "3a", 0, 0, 0], ["Zn", "9d", 0.5, 0, 0.5], ["F", "18h", 0.1237, 0.8763, 0.1465], ["F", "18h", 0.1572, 0.8428, 0.7158]], "relaxed_in": "r²SCAN", "starting_structure": "a calculated one from the Alexandria database"}, "ground_state": {"method": "r²SCAN", "program": "dft", "energy_above_hull_meV_per_atom": 47, "band_gap_eV": 0.0, "magnetic_order": "ferromagnetic", "kind_of_order_is_decided_in_this_method": false}, "notes_on_the_results": {"notes": ["It is a half-metal in HSE06: the majority spin has a gap of 7.63 eV, with the Fermi level about 0.4 eV above the gap's lower edge.", "In r²SCAN it is a half-metal too.", "The remaining notes are on the crystal's structure and ground state.", "The magnetic order is undecided, since a rougher run with opposed spins, which are slight within the atomic spheres, ended near or below parallel spins and wasn't followed up.", "The ground state's Fermi level lies about 0.2 eV below a gap of about 5.6 eV, with 1 hole between them for every 18 atoms."]}, "run_times": {"this_property": ["HSE06 single point with band energies (18 atoms, 4×4×4 k-mesh, bands at 4 k-points, spin-polarised): 2.1 min on 16 vCPUs (Intel Xeon)."]}}